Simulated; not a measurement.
{"property": "adsorption energy", "adsorbate": "XeF2", "adsorbate_name": "xenon difluoride", "adsorbate_formula": "F2Xe", "surface": "bare bixbyite Y₂O₃(111)", "series": ["Adsorption of fluorinating gases on bare bixbyite Y₂O₃(111), changing the gas", "Adsorption of XeF2 on bare oxides, changing the oxide", "Adsorption of XeF2 on bixbyite Y₂O₃(111), changing how the surface is ended"], "definition": "The energy of the slab with one adsorbate, less those of the relaxed clean slab and the free adsorbate, so that a negative one means binding. It has no zero-point, thermal or spin–orbit term.", "method": "Plane-wave PAW DFT, with a dipole correction and Gaussian smearing of 0.01 eV, extrapolated to none. r²SCAN+rVV10 relaxed the slabs at a cutoff of 570 eV with the Γ point. rev-vdW-DF2, RPBE-D3, HSE06-D3 and ωB97M-V are self-consistent single points on those structures, at 510 eV (570 for ωB97M-V). D3 is the dftd3 library's, with zero damping for RPBE and Becke–Johnson damping for HSE06. The free adsorbate is in a box, at Γ. The DFT code's cutoffs are the middle of a smooth edge, and its single points have its search for lower electronic states. The slab's runs have no spin, and that with the adsorbate was tested for a magnetic state.", "slab": "The slab was cut from the bulk crystal, with 3 trilayers, of which the lowest is held. Its back is bare and relaxed. Its cell has 72 O and 48 Y, and one adsorbate on one side, which is 0.52 per nm².", "search": "The learned potential PET-MAD with D3 proposed poses from 80 starts and 24 further moves, and a second search proposed other sites for a product. DFT took a few steps in 13 trials, and went on to relax 7. The search was for the whole molecule, and didn't look for its reactions, whose products may lie much lower. Starts were put in contact, so a barrier may lie between the gas and a structure here.", "known_errors": "Against 25 measured energies of small molecules on bare MgO, TiO₂ and ZnO, r²SCAN+rVV10 passed our check. It missed them by 0.12 eV on average (20% of their mean), always binding too strongly, and changes between like cases by 0.08 eV (23%). The other methods' errors in the energies were 9% in rev-vdW-DF2, 17% in RPBE-D3, 24% in HSE06-D3 and 19% in ωB97M-V. None of those adsorbates had F or Xe, so this case counts as unchecked. In 76 adsorptions of molecules on silicon and, less often, its oxide and nitride, mostly weak ones, the mean differences from our values corrected to CCSD(T) were 8% (0.05 eV) for r²SCAN+rVV10, 10% for rev-vdW-DF2, 12% for ωB97M-V, 15% for RPBE-D3 and 17% for HSE06-D3. In 70 random cases, two searches that were at least as thorough as this one differed by over 0.05 eV in five (by up to 1.2 eV, or about 50%), and in a sixth only one of them found a minimum with the molecule whole. So a lower structure is missed in a few per cent or more. In 25 cases, 1.3 to 2 times the area moved the energy by 0.02 eV on average (1%), and 0.19 at most. In 27 cases on nine crystalline faces, a slab half as thick again moved it by 0.01 eV on average (1%) and 0.08 at most, but on rutile TiO₂(110) the thickness moved it by up to 0.3 eV (12%).", "adsorption_energy_eV": {"r²SCAN+rVV10": -0.52, "rev-vdW-DF2": -0.4, "RPBE-D3": -0.31, "HSE06-D3": -0.48, "ωB97M-V": -0.48}, "agreement": "The 5 functionals agree on the sign. They span 0.21 eV, or 40% of r²SCAN+rVV10's value.", "lower_product_from_another_start": {"about": "So in r²SCAN+rVV10 the whole adsorbate is at best metastable. The barrier to this wasn't calculated and may be high, and other products may lie lower.", "mesh": "This state may have a partly filled band, so it and the clean slab also had single points with a Γ-centred 3×3 mesh. Those move its energy in r²SCAN+rVV10 only by 0.03 eV (1% of the first value), and the first mesh's values are kept.", "binding": "It is split into Xe (bonded to the surface's Y) and 2 × F (bonded to the surface's Y). Within the adsorbate 2 Xe–F bonds opened.", "energy_from_the_same_zero_eV": {"r²SCAN+rVV10": -4.45, "rev-vdW-DF2": -4.09, "RPBE-D3": -3.94, "HSE06-D3": -3.59, "ωB97M-V": null}, "why_null": {"ωB97M-V": "This state may have a partly filled band, which a hybrid with full exchange at long range doesn't suit."}}, "log10_of_the_desorption_rate_per_s": {"about": "Only an estimate, which takes the binding energy for the barrier. Its prefactor of 1e16 per second is assumed, and could be off by two or three powers of ten. Each 0.1 eV of error in the energy is about another, and r²SCAN+rVV10 mostly binds too strongly, so the true rate is probably higher, and may lie outside the range. A reaction may come first.", "150 °C": {"r²SCAN+rVV10": 10, "range_over_the_functionals": [10, 12]}, "300 °C": {"r²SCAN+rVV10": 11, "range_over_the_functionals": [11, 13]}}, "in_r²SCAN+rVV10": {"geometry": {"about": "A bond here is a distance within 0.4 Å of the sum of two covalent radii, or 0.3 Å with H.", "binding": "1 of its F is bonded to 1 Y of the surface.", "bonds_to_the_surface": {"adsorbate F (which had bonds to 1 Xe) to surface Y (which had bonds to 6 O)": {"ang": [2.53], "bond_index_ICOBI": [0.17]}}, "height_of_its_lowest_F_over_the_outermost_O_ang": 1.87, "its_most_changed_bonds_free_and_adsorbed_ang": {"Xe–F": [[1.993, 2.022], [1.993, 2.008]]}, "largest_move_in_the_slab_but_for_H_ang": {"Y": 0.09}, "shortest_distance_to_its_periodic_images_ang": 12.06}, "parts_of_the_energy_eV": {"straining_the_slab": 0.05, "straining_the_adsorbate": 0.01, "joining_the_two_in_those_shapes": -0.58}, "rVV10's_term_within_the_whole_eV": -0.19, "bader_charges_e": {"net_on_the_adsorbate's_atoms": -0.07, "at_its_closest_bonds_before_and_after": {"adsorbate F (which had bonds to 1 Xe)": [-0.6, -0.63], "surface Y (which had bonds to 6 O)": [2.21, 2.22]}}, "dipole_of_the_free_adsorbate_debye": 0.0, "shift_of_the_vacuum_level_on_adsorption_eV": 0.07, "vibrations": {"about": "Harmonic and unscaled. The slab is fixed but for atoms bonded to the adsorbate (unless 6.5 or more times as heavy as their partner), so some modes are partly the slab's. The zero-point change is with all of it fixed. The adsorbed list has only modes with over 12% of their kinetic energy on the adsorbate. Modes against the surface are rough, and those under 100 cm⁻¹ aren't listed.", "free_per_cm": [549, 508, 209, 208], "adsorbed_per_cm": [518, 459, 250, 236, 233, 213, 109], "change_of_zero_point_energy_on_adsorption_eV": 0.02}, "other_relaxed_structures": [{"binding": "1 of its F is bonded to 1 Y of the surface.", "closest_bonds": ["adsorbate F (which had bonds to 1 Xe) to surface Y (which had bonds to 6 O), 2.60 Å"], "energy_from_the_same_zero_eV": -0.48}], "structure": {"about": "In Å, from the slab's nearest atom, with z along the outward normal.", "cell_ang": [[14.966, 0.0, 0.0], [-7.483, 12.961, 0.0], [0.0, 0.0, 29.0]], "adsorbate": ["Xe 1.59 0.87 3.34", "F 3.14 1.78 4.23", "F -0.02 -0.05 2.53"], "nearest_atoms_of_the_slab": ["Y 0.00 0.00 0.00", "O -1.84 -1.03 0.64", "O 1.85 -1.06 0.68", "O 0.07 2.12 0.68", "O 3.81 1.95 0.35", "Y 1.88 2.86 -0.28", "Y 3.52 -0.14 -0.41", "Y 1.55 -3.03 -0.24", "O 0.07 -1.97 -1.40", "Y -3.39 0.20 -0.25"]}}, "orbital_levels_from_the_vacuum_eV": {"about": "A thin slab's edges differ from a thick crystal's, and may be those of either face. An empty level within 1.2 eV of the vacuum is left out.", "r²SCAN+rVV10": {"clean_slab_over_the_whole_zone": {"highest_filled": -5.7, "lowest_empty": -2.19}, "free_adsorbate": {"highest_filled": -8.55, "lowest_empty": -3.85}, "with_the_adsorbate_on_the_mesh": {"highest_filled": -5.77, "lowest_empty": -3.55, "shares_of_those_on_the_adsorbate": [0.01, 0.96]}}, "HSE06": {"clean_slab_over_the_whole_zone": {"highest_filled": -6.37, "lowest_empty": -1.99}, "free_adsorbate": {"highest_filled": -9.5, "lowest_empty": -3.48}, "with_the_adsorbate_on_the_mesh": {"highest_filled": -6.41, "lowest_empty": -3.15, "shares_of_those_on_the_adsorbate": [0.01, 0.96]}}}, "runs_below": "They are those on the slab with its adsorbate, and any that ran out of memory. The references' had like inputs, and are left out with their warnings. The first steps were stopped after six on purpose, which the DFT code can call a failure.", "run_times": ["search for poses with the learned potential PET-MAD-S 1.6.0 and D3 (123 atoms): 1,104 s on 16 vCPUs (AMD EPYC).", "r²SCAN+rVV10 first steps from several poses in the DFT code, 4 runs (123 atoms): 327 to 1,407 s each on 8 vCPUs (AMD EPYC, Intel Xeon).", "r²SCAN+rVV10 relaxation, 5 runs (123 atoms): 137 to 414 s each on 8 vCPUs (AMD EPYC, Intel Xeon).", "relaxations with a learned potential, and not DFT (123 atoms): 25 s on one shared H100.", "r²SCAN+rVV10 forces at displaced structures, for vibrations, in the DFT code (123 atoms): 1,078 s on 8 vCPUs (AMD EPYC).", "r²SCAN+rVV10 single point, 4 runs (123 atoms): 248 to 1,162 s each on 16 vCPUs (AMD EPYC, Intel Xeon).", "r²SCAN+rVV10 relaxation (123 atoms): 625 s on 16 vCPUs (Intel Xeon).", "rev-vdW-DF2 and RPBE single points (123 atoms): 83 s on 8 vCPUs (AMD EPYC).", "HSE06 single point (123 atoms): 758 s on 8 vCPUs (AMD EPYC).", "run in the DFT code that needed more memory: 485 s on 8 vCPUs (AMD EPYC).", "ωB97M-V single point (123 atoms): 1,584 s on 16 vCPUs (AMD EPYC).", "rev-vdW-DF2 and RPBE single points (123 atoms): 359 s on 16 vCPUs (Intel Xeon).", "HSE06 single point (123 atoms): 2,917 s on 16 vCPUs (Intel Xeon).", "run in the DFT code that needed more memory: 3,450 s on 16 vCPUs (Intel Xeon).", "ωB97M-V single point (123 atoms): 10,371 s on 32 vCPUs (Intel Xeon).", "r²SCAN+rVV10 single point (123 atoms): 445 s on 32 vCPUs (AMD EPYC)."]}